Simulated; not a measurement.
{"material": "amorphous SiO₂/largely crystalline HfO₂ with an oxide layer of 75% Ge and 25% Ti", "family": "dipole layers between amorphous silica and largely crystalline hafnia", "design": {"dopant": "Ge", "codopant": "Ti", "share": 25}, "added_cations_1e14_per_cm2": {"Ge": 5.44, "Ti": 1.81}, "method": "Learned potentials made this structure. NEP89 quenched the two films, and PET-MAD relaxed them, and then, with every mass set to 25 u, melted the middle of the stack at 5000 K, held it at 3200 K for 4.5 ps, cooled it to 1400 K in 9 ps and then to 100 K, and relaxed it. r²SCAN at 500 eV (PAW, Γ point, dipole correction) then relaxed it for up to 12 steps, towards 0.12 eV/Å. Atoms tagged 0 stayed where the potentials put them, and those tagged 2 moved as one body. The undoped stacks' and crystalline oxides' values were calculated beforehand in the DFT code, with the same PAW files. A threshold shift is the vacuum step of a blank, which is the same stack with a layer of HfO₂, less this stack's.", "check_against_measurements": "This method missed its check: for six elements, differences between mean shifts were 0.32 V off, where 0.25 was allowed and predicting no change gives 0.44. That supports a large change's direction, and not its size. The other quantities are unchecked. No measured shift was compared for Ge. Measured with Ti alone, in other stacks: about +0.25 V for 1 nm of its oxide (Maeng et al., Applied Physics Letters 96, 082905, 2010).", "limits": "There is no silicon channel, gate metal or fixed charge, and the layer was put at the interface by hand. The potentials have no explicit long-range electrostatics. PET-MAD's energies favour large dipoles more than r²SCAN's do, so it probably exaggerates differences between layers. The slab's free faces can set its gap. The melt's height is fixed by an assumed volume for each oxide, which the added thickness mostly repeats.", "note": "This is one small glass. Its step scatters from glass to glass by 0.6 to 1.2 V, depending on the layer, so only the mean of many is a prediction. A state's shares are as the DFT code divides it among the atoms, and another division would give other shares.", "zero_of_the_shifts": "The blank only adds HfO₂ to HfO₂, which should shift nothing, yet its vacuum step lies 0.26 ± 0.05 V from that of the stack with no layer, for an unknown cause. So the zero of these shifts is unsure by about that much, and those from the blank were mostly more negative than the measured ones. This layer's mean shift is negative from the blank and positive from the stack with no layer, so the calculation doesn't show which way it moves a threshold.", "threshold_shift_of_all_cells_V": {"mean": -0.03, "standard_error": 0.064, "cells": 124, "mean_from_the_stack_with_no_layer": 0.237}, "r2SCAN": {"vacuum_step_hafnia_less_silica_eV": -1.605, "slab_gap_eV": 2.998, "highest_filled_state_shares": {"Si": 0.0, "O": 0.95, "Hf": 0.05, "Ge": 0.0, "Ti": 0.0}, "lowest_empty_state_shares": {"Si": 0.0, "O": 0.18, "Hf": 0.04, "Ge": 0.0, "Ti": 0.78}, "threshold_shift_V": -0.416, "largest_force_left_eV_per_angstrom": 0.115, "dopants": {"Ge": {"effective_coordination_number": 4.06, "oxygen_bond_angstrom": 1.776, "share_of_its_oxygens_on_Si": 0.25, "share_of_its_oxygens_on_Hf": 0.6}, "Ti": {"effective_coordination_number": 4.16, "oxygen_bond_angstrom": 1.869, "share_of_its_oxygens_on_Si": 0.0, "share_of_its_oxygens_on_Hf": 0.9}}, "Si_O_Si_bridges": 44, "oxygens_on_one_Si": 8, "O_O_bonds": 0}, "structure_from_the_learned_potentials": {"cell_angstrom": [10.5, 10.5, 29.0], "elements": "Si O O Si O O Si O O O O O O O O O O O Si Si O Si O O O O Si Si O O Si O O Si Si O Si O Si Si O O O O Si Si O O O O O O O Si Si O O O Si Si Si O O Si O O O Si O O O Si O Hf Hf O Hf O O O Hf O O Hf O O O O O O Hf Hf Hf O O O O Hf O Hf Hf O O Hf Hf O O Hf O Hf Hf O Hf O Hf O Hf O O O O O Hf O O Hf O O O Hf O O O O O O O O O O O Hf O Hf Ge O O O O O Ge O O O Ge O Ge Ge O Ge O O Ti Ti O O O O", "tags": "110110010111001001101111011001000100010100000111100100100011011010001010111222122112212221121211222211121221122221121111221122121121211221221112111111111111111111111111", "positions_angstrom": [[3.221, 7.233, 13.47], [3.362, 6.621, 9.784], [6.627, 9.704, 5.352], [5.69, 1.368, 12.583], [7.334, 6.174, 12.134], [6.718, 4.893, 7.545], [4.509, 2.993, 8.259], [5.888, 2.931, 9.104], [7.6, 8.615, 7.643], [7.994, 4.107, 16.747], [5.428, 5.334, 10.575], [6.615, 9.588, 10.242], [5.556, 5.339, 5.208], [1.045, 4.351, 5.869], [3.833, 10.143, 9.979], [8.348, 3.036, 8.209], [1.243, 9.675, 5.482], [7.779, 4.684, 10.022], [0.744, 7.435, 11.691], [0.204, 8.68, 6.259], [4.203, 6.774, 12.276], [6.88, 10.01, 11.813], [2.636, 0.279, 12.436], [4.096, 8.271, 14.345], [4.457, 6.346, 7.328], [9.13, 4.054, 12.669], [3.961, 5.776, 11.048], [7.862, 9.688, 6.428], [9.864, 2.401, 6.172], [0.781, 8.585, 10.516], [4.021, 10.445, 8.368], [7.293, 3.114, 5.76], [2.915, 6.08, 5.235], [0.944, 2.183, 9.602], [3.371, 5.82, 8.391], [4.822, 3.277, 6.679], [7.117, 3.914, 8.789], [0.26, 0.672, 9.403], [1.555, 5.878, 6.125], [6.923, 5.91, 10.621], [3.652, 4.265, 8.808], [3.831, 10.454, 5.248], [1.917, 5.953, 7.706], [3.85, 1.557, 8.458], [6.113, 4.17, 6.207], [3.363, 0.825, 11.069], [7.202, 7.168, 9.679], [9.837, 7.235, 12.537], [7.184, 1.16, 11.909], [1.891, 1.73, 6.101], [5.171, 9.845, 7.386], [2.316, 1.786, 10.328], [8.015, 0.734, 6.917], [0.844, 2.901, 6.605], [1.386, 4.377, 11.563], [9.223, 9.119, 5.75], [2.683, 10.059, 7.533], [0.941, 3.118, 8.219], [0.04, 9.52, 9.37], [7.572, 8.676, 9.282], [2.395, 0.167, 6.046], [1.883, 7.86, 12.766], [8.451, 6.24, 14.472], [8.362, 2.306, 6.738], [7.867, 9.062, 12.635], [4.749, 7.971, 5.329], [0.517, 7.113, 5.867], [4.431, 6.442, 5.714], [9.005, 9.244, 9.73], [0.293, 8.938, 7.866], [5.567, 2.214, 13.946], [5.069, 9.499, 5.787], [7.713, 6.735, 19.433], [2.978, 1.937, 19.659], [8.357, 8.4, 14.457], [3.705, 9.147, 21.972], [4.822, 7.399, 22.261], [6.187, 0.396, 23.734], [9.946, 5.964, 18.123], [3.703, 5.652, 21.973], [4.82, 0.398, 22.259], [2.778, 2.192, 14.784], [4.544, 0.258, 15.901], [7.486, 9.141, 23.362], [3.705, 2.15, 21.971], [10.464, 7.521, 20.082], [8.955, 5.645, 21.973], [6.231, 2.142, 21.775], [8.63, 0.392, 23.784], [8.35, 7.396, 16.555], [9.372, 5.558, 16.259], [2.237, 9.146, 23.366], [0.749, 5.574, 19.557], [3.381, 3.9, 23.785], [1.726, 4.522, 16.976], [1.371, 1.049, 19.048], [8.63, 3.89, 23.783], [4.82, 3.9, 22.259], [8.634, 7.394, 23.79], [7.482, 2.141, 23.36], [3.812, 7.788, 18.473], [5.083, 8.814, 17.155], [4.56, 1.837, 11.513], [2.234, 2.148, 23.361], [2.117, 4.275, 15.027], [0.938, 3.898, 23.735], [8.956, 9.141, 21.972], [0.917, 9.415, 19.624], [4.048, 4.084, 15.948], [10.074, 7.393, 22.264], [10.07, 3.893, 22.26], [0.985, 9.137, 21.782], [7.485, 5.642, 23.362], [2.462, 6.31, 18.837], [8.76, 7.981, 18.352], [3.386, 7.4, 23.792], [9.83, 1.982, 19.272], [2.633, 8.273, 16.745], [4.044, 2.455, 18.017], [2.821, 9.211, 19.39], [6.233, 9.14, 21.778], [6.193, 7.394, 23.735], [3.428, 4.495, 17.919], [5.452, 10.218, 12.634], [6.188, 3.896, 23.733], [2.234, 5.648, 23.365], [9.535, 1.834, 17.356], [0.981, 2.142, 21.777], [7.77, 2.128, 19.406], [4.735, 2.226, 15.717], [6.232, 5.643, 21.777], [6.621, 1.485, 16.724], [0.982, 5.642, 21.779], [10.2, 3.829, 20.062], [9.869, 0.195, 20.182], [3.38, 0.399, 23.784], [8.954, 2.141, 21.969], [7.005, 9.549, 15.256], [0.943, 7.393, 23.74], [0.939, 0.398, 23.734], [4.93, 7.366, 20.151], [6.076, 5.839, 19.671], [4.921, 5.899, 18.021], [10.07, 0.392, 22.26], [1.909, 0.87, 13.921], [2.774, 5.952, 14.328], [5.347, 3.854, 20.048], [3.012, 4.518, 11.426], [2.424, 3.821, 19.632], [7.556, 9.592, 18.105], [3.686, 9.249, 15.712], [0.105, 8.923, 17.814], [10.459, 4.07, 15.22], [0.426, 6.899, 15.691], [6.436, 9.994, 16.812], [8.511, 2.232, 14.666], [9.941, 2.996, 13.873], [8.205, 2.41, 16.37], [0.291, 1.447, 13.62], [8.852, 5.757, 12.848], [4.798, 0.845, 20.077], [2.046, 10.002, 15.067], [6.096, 2.159, 19.845], [0.747, 8.569, 16.029], [9.958, 9.328, 14.995], [0.492, 3.353, 10.657], [1.199, 3.908, 13.113], [0.897, 5.895, 11.166]]}, "structure_after_r2SCAN": {"cell_angstrom": [10.5, 10.5, 29.0], "elements": "Si O O Si O O Si O O O O O O O O O O O Si Si O Si O O O O Si Si O O Si O O Si Si O Si O Si Si O O O O Si Si O O O O O O O Si Si O O O Si Si Si O O Si O O O Si O O O Si O Hf Hf O Hf O O O Hf O O Hf O O O O O O Hf Hf Hf O O O O Hf O Hf Hf O O Hf Hf O O Hf O Hf Hf O Hf O Hf O Hf O O O O O Hf O O Hf O O O Hf O O O O O O O O O O O Hf O Hf Ge O O O O O Ge O O O Ge O Ge Ge O Ge O O Ti Ti O O O O", "tags": "110110010111001001101111011001000100010100000111100100100011011010001010111222122112212221121211222211121221122221121111221122121121211221221112111111111111111111111111", "positions_angstrom": [[3.166, 7.427, 13.47], [3.4, 6.652, 9.77], [6.627, 9.704, 5.352], [5.692, 1.611, 12.34], [7.288, 6.372, 12.084], [6.718, 4.893, 7.545], [4.509, 2.993, 8.259], [5.891, 2.935, 9.099], [7.6, 8.615, 7.643], [7.886, 4.465, 16.597], [5.383, 5.31, 10.701], [6.637, 9.68, 10.198], [5.556, 5.339, 5.208], [1.045, 4.351, 5.869], [3.83, 10.141, 9.977], [8.348, 3.036, 8.209], [1.243, 9.675, 5.482], [7.726, 4.743, 10.017], [0.738, 7.562, 11.596], [0.204, 8.68, 6.259], [4.147, 6.897, 12.298], [6.896, 10.2, 11.736], [2.647, 0.415, 12.427], [3.956, 8.542, 14.335], [4.457, 6.346, 7.328], [8.982, 4.278, 12.67], [3.93, 5.855, 11.091], [7.862, 9.688, 6.428], [9.864, 2.401, 6.172], [0.838, 8.748, 10.479], [4.021, 10.445, 8.368], [7.293, 3.114, 5.76], [2.915, 6.08, 5.235], [0.85, 2.21, 9.596], [3.371, 5.82, 8.391], [4.822, 3.277, 6.679], [7.117, 3.914, 8.789], [0.08, 0.734, 9.365], [1.555, 5.878, 6.125], [6.845, 5.957, 10.613], [3.652, 4.265, 8.808], [3.831, 10.454, 5.248], [1.917, 5.953, 7.706], [3.85, 1.557, 8.458], [6.113, 4.17, 6.207], [3.33, 0.861, 11.001], [6.996, 7.202, 9.626], [9.814, 7.389, 12.381], [7.183, 1.358, 11.686], [1.891, 1.73, 6.101], [5.171, 9.845, 7.386], [2.204, 1.711, 10.257], [8.015, 0.734, 6.917], [0.844, 2.901, 6.605], [1.316, 4.535, 11.514], [9.223, 9.119, 5.75], [2.683, 10.059, 7.533], [0.941, 3.118, 8.219], [-0.013, 9.567, 9.339], [7.529, 8.673, 9.274], [2.395, 0.167, 6.046], [1.827, 7.968, 12.725], [8.454, 6.543, 14.433], [8.362, 2.306, 6.738], [7.853, 9.301, 12.642], [4.749, 7.971, 5.329], [0.517, 7.113, 5.867], [4.431, 6.442, 5.714], [9.001, 9.11, 9.741], [0.293, 8.938, 7.866], [5.586, 2.599, 13.614], [5.069, 9.499, 5.787], [7.444, 7.134, 19.432], [2.51, 2.544, 19.961], [8.241, 8.697, 14.508], [3.35, 9.767, 22.08], [4.468, 8.018, 22.368], [5.833, 1.015, 23.841], [9.774, 6.365, 18.15], [3.349, 6.272, 22.08], [4.465, 1.017, 22.366], [2.713, 2.535, 14.534], [4.337, 0.663, 15.516], [7.131, 9.761, 23.469], [3.35, 2.769, 22.078], [10.112, 8.071, 20.141], [8.601, 6.264, 22.08], [5.877, 2.761, 21.882], [8.275, 1.011, 23.891], [8.221, 7.683, 16.532], [9.328, 5.893, 16.243], [1.883, 9.765, 23.473], [0.493, 6.092, 19.68], [3.026, 4.519, 23.892], [1.577, 4.951, 16.919], [1.071, 1.545, 19.217], [8.275, 4.51, 23.89], [4.465, 4.52, 22.366], [8.28, 8.013, 23.897], [7.128, 2.76, 23.467], [3.491, 8.308, 18.523], [4.824, 9.446, 17.179], [4.494, 1.959, 11.308], [1.88, 2.768, 23.468], [2.021, 4.526, 15.024], [0.584, 4.518, 23.842], [8.602, 9.761, 22.08], [0.559, 10.002, 19.68], [3.9, 4.203, 16.085], [9.719, 8.013, 22.372], [9.715, 4.512, 22.367], [0.631, 9.756, 21.889], [7.13, 6.262, 23.469], [2.171, 6.812, 18.832], [8.603, 8.281, 18.352], [3.032, 8.02, 23.899], [9.227, 2.576, 19.443], [2.472, 8.733, 16.73], [3.902, 3.03, 18.516], [2.433, 9.64, 19.462], [5.879, 9.759, 21.885], [5.838, 8.013, 23.842], [3.201, 4.954, 17.98], [5.473, 10.473, 12.551], [5.834, 4.516, 23.84], [1.88, 6.268, 23.472], [9.239, 2.234, 17.529], [0.627, 2.761, 21.884], [7.208, 2.713, 19.38], [4.714, 2.532, 15.343], [5.878, 6.263, 21.884], [6.467, 1.797, 16.56], [0.628, 6.262, 21.886], [9.805, 4.404, 20.185], [9.493, 0.817, 20.292], [3.026, 1.019, 23.891], [8.6, 2.76, 22.076], [6.832, 9.796, 15.269], [0.589, 8.012, 23.848], [0.584, 1.017, 23.842], [4.614, 7.966, 20.222], [5.741, 6.422, 19.786], [4.636, 6.414, 18.09], [9.716, 1.012, 22.367], [1.83, 1.151, 13.789], [2.771, 6.178, 14.397], [4.945, 4.522, 20.244], [2.948, 4.613, 11.449], [1.993, 4.421, 19.67], [7.436, 9.929, 18.095], [3.535, 9.628, 15.627], [-0.099, 9.371, 17.85], [10.37, 4.328, 15.215], [0.321, 7.32, 15.709], [6.348, 10.361, 16.814], [8.515, 2.42, 14.684], [9.873, 3.268, 13.837], [8.08, 2.75, 16.331], [0.232, 1.746, 13.444], [8.8, 6.002, 12.817], [4.356, 1.377, 20.282], [1.869, 10.341, 15.0], [5.495, 2.769, 19.836], [0.574, 9.0, 16.073], [9.78, 9.722, 15.025], [0.484, 3.416, 10.662], [1.044, 4.253, 13.095], [0.892, 6.038, 11.014]]}, "run_times": ["melt and quench of 2 cells with the learned potential PET-MAD, 64 runs (168 atoms): 2,478 to 6,967 s each on 4 vCPUs (AMD EPYC, Intel Xeon).", "r²SCAN relaxation, 127 runs (168 atoms): 91 to 1,007 s each on 16 vCPUs (AMD EPYC, Intel Xeon).", "HSE06 single point, 4 runs (168 atoms): 656 to 1,028 s each on 16 vCPUs (AMD EPYC, Intel Xeon)."]}